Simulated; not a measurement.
{"formula": "HfCoIrZn", "space_group": "F-43m", "property": "a calculation that gave no result", "of": {"calculation": "magnetocrystalline anisotropy", "settings": {"functional": "r2SCAN", "self-consistent": false}}, "method": {"name": "magnetocrystalline anisotropy, for the crystal as relaxed in r²SCAN", "program": "dft"}, "notes": ["The remaining notes are on the crystal's structure and ground state.", "r²SCAN puts the magnetic metals Cr, Fe and Co too low in energy beside many of their compounds, so one that has been made can seem unstable, most of all where that element is among its competing phases.", "r²SCAN can give a metal moments that are too large, or that the real one lacks, and can choose the wrong order."], "caution": "The crystal's structure or ground state is in some doubt; see the notes after the results.", "structure": {"cell": {"a": 6.171}, "sites": [["Hf", "4a", 0, 0, 0], ["Co", "4c", 0.25, 0.25, 0.25], ["Ir", "4d", 0.75, 0.75, 0.75], ["Zn", "4b", 0.5, 0.5, 0.5]], "relaxed_in": "r²SCAN", "starting_structure": "a calculated one from the Open Quantum Materials Database"}, "ground_state": {"method": "r²SCAN", "program": "dft", "energy_above_hull_meV_per_atom": 85, "magnetic_order": "antiferromagnetic"}, "notes_on_the_results": {"notes": ["The anisotropy is not settled, since the spins' response to spin–orbit coupling comes out unstable. An unstable response may be the method's fault, or the calculated collinear order may be no minimum.", "The remaining notes are on the crystal's structure and ground state.", "In its magnetic order, a distortion strains the crystal by up to 1.0%, which is averaged out in the structure that is given."]}, "run_times": {"this_calculation": ["r²SCAN single point with force-theorem magnetic anisotropy, stopped by an error, 3 runs (16 atoms, 6×6×6 k-mesh, spin-polarised): 1.9 to 2.5 min each on 16 vCPUs (AMD EPYC), summing to 6.6 min."]}}